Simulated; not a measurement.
{"formula": "Ti3Ga2Al", "space_group": "Cmmm", "property": "surface energy and work function", "of": {"face": "(1 1 0)", "terminations": ["Al, with Ti at 0.63 Å beneath it as cut", "Ti, with Ga at 0.63 Å, Ti at 1.25 Å and Ga at 1.86 Å beneath it as cut"]}, "method": {"name": "r²SCAN on a slab", "program": "dft", "known_error": "In our r²SCAN tests, work functions were 0.2 eV too low on average and up to 0.7 (37 faces of 16 crystals), and five elements' mean surface energies within 21% of measurement; compounds' are untested."}, "notes": ["The surface stress is rough: in our test on one face of a metal, it went from 0.8 to 1.9 N/m with the mesh and the thickness.", "The cut breaks 16.0 Ti–Al (2.81 to 2.82 Å), 16.0 Ti–Ga (2.81 Å), 12.0 Ti–Ti (2.78 to 2.80 Å), 8.0 Ga–Al (2.78 Å) and 4.0 Ga–Ga (2.84 Å) bonds per nm², for the two new faces together.", "The slab's two sides differ, so its energy and stress are their means, and any pair of numbers is in the order of the terminations.", "The slab is bare and stoichiometric. A learned potential (PET-OMat) chose its cut and starting positions, from which r²SCAN relaxed it, with its middle held. A reconstruction may have been missed, and no other thickness was tried."], "structure": {"cell": {"a": 3.952, "b": 11.873, "c": 3.996}, "sites": [["Ti", "2a", 0, 0, 0], ["Ti", "4i", 0, 0.3324, 0], ["Ga", "4j", 0, 0.1644, 0.5], ["Al", "2c", 0.5, 0, 0.5]], "relaxed_in": "r²SCAN", "starting_structure": "a guess, made by putting other elements into another crystal's structure, and relaxing or resizing it with learned potentials", "slab": {"atoms": 24, "thickness_A": 15.0, "surface_cell": {"a": 4.0, "b": 6.26, "gamma": 90.0}}}, "values": {"mean_surface_energy_J_per_m2": 1.97, "work_function_eV": [4.2, 3.29], "mean_tensile_surface_stress_averaged_over_directions_N_per_m": 2.0, "outer_atoms_move_out_from_slab_middle_A": [{"Al": -0.05}, {"Ti": -0.19}]}, "ground_state": {"method": "r²SCAN", "program": "dft", "energy_above_hull_meV_per_atom": 6, "magnetic_order": "none"}, "notes_on_the_results": {"notes": ["Another cut of this face gives 1.93 J/m²."]}, "run_times": {"this_property": ["The learned potential PET-OMat, first guess at the structure, which DFT may not use (6 atoms): 7 s on 4 vCPUs (Intel Xeon).", "The learned potential PET-OMat, screening and relaxations of candidate slabs, 3 runs (at most 112 atoms): from 35 s (1 face) to 3.4 min (13 faces) on 16 vCPUs, summing to 4.6 min.", "r²SCAN relaxation in a fixed cell, 4 runs (cell with vacuum): from 22 s (18 atoms, 100 k-points, 4 steps) to 80 s (24 atoms, 60 k-points, 4 steps) on 16 vCPUs (Intel Xeon), summing to 3.9 min.", "r²SCAN single point, 8 runs: from 9 s (6 atoms, 2,268 k-points) to 96 s (24 atoms, 196 k-points, cell with vacuum) on 16 vCPUs (Intel Xeon), summing to 5.1 min.", "Together these used 3.6 vCPU-hours.", "These runs were for 4 cuts of its faces together."]}}